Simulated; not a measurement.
{"formula": "AuF", "space_group": "I4_1/amd", "property": "refractive index and optical absorption", "method": {"name": "r²SCAN by independent particles, moved to HSE06's gap, without excitons, local fields, phonons or spin–orbit coupling", "program": "dft", "known_error": "In our tests on 54 crystals with direct gaps over 1.2 eV, it missed the refractive index measured below the gap by 3% on average, while Abbe numbers were about a quarter too high, and absorption near the edge was often only half the measured."}, "notes": ["The onsets share the error of HSE06's gap. In our tests on 150 semiconductors to which it gave 1 to 4 eV, HSE06 missed the measured gap by 0.3 eV on average, and was up to about 1 eV too narrow in ionic ones.", "The remaining notes are on the crystal's structure and ground state.", "With spin–orbit coupling a gap in r²SCAN is usually too narrow, so it needn't be nearer the real one than the gap without."], "caution": "Some of these results are doubtful; see the notes after them.", "structure": {"origin_choice": 2, "cell": {"a": 6.539, "c": 7.237}, "sites": [["Au", "8c", 0, 0, 0], ["F", "8e", 0, 0.25, 0.1745]], "relaxed_in": "r²SCAN", "starting_structure": "a calculated one from the Open Quantum Materials Database"}, "values": {"refractive_index_at_long_wavelengths": 2.29, "electronic_permittivity": 5.26, "refractive_index_at_589_nm": 2.5, "refractive_index_at_589_nm_by_polarisation": {"across c": 2.53, "along c": 2.44}, "birefringence_at_long_wavelengths": 0.051, "birefringence_at_589_nm": 0.091, "abbe_number": null, "onset_of_direct_absorption_at_1_per_μm_eV": 2.06, "onset_above_band_gap_eV": 0.46, "onset_of_direct_absorption_at_10_per_μm_eV": 3.22, "direct_absorption_at_589_nm_per_μm": 1.1, "efficiency_of_an_ideal_solar_cell_0.5_μm_thick_by_direct_absorption_percent": 17.8}, "ground_state": {"method": "r²SCAN", "program": "dft", "energy_above_hull_meV_per_atom": 164, "magnetic_order": "none"}, "notes_on_the_results": {"notes": ["Every transition is moved up by 0.84 eV, which makes the least direct gap 1.60 eV, as in HSE06. That is also its band gap.", "The transition across r²SCAN's least direct gap, at Γ, is forbidden or nearly so: its Kane energy 2|p|²/m is under 0.01 eV. The first transition at that point whose mean Kane energy is 1 eV or more lies 1.81 eV higher.", "Direct absorption that is under 1 per μm, but can still matter in a thick piece, begins at the least direct gap of 1.60 eV.", "Some polarisation reaches 1 per μm at 1.91 eV, and at 2.82 eV all of them do, a spread of 0.90 eV. By axis, it is first reached at 1.91 eV across c and 2.82 eV along c.", "Up to 9 eV, the mean ε₂, smoothed by 0.1 eV, has peaks of 8.2 at 3.6 eV, 7.5 at 5.5 eV and 3.3 at 8.1 eV.", "Light of 589 nm lies above the direct gap, so the index there is the real part of a complex one, which we haven't tested and which can change fast with the wavelength. The mean index rises by 0.1436 from 656 to 486 nm, for an Abbe number of 10.5, which doesn't count, since the crystal absorbs at or near those wavelengths.", "Sunlight (AM1.5G) offers 25.6 mA/cm² above the band gap of 1.60 eV, of which a film 500 nm thick on a mirror, with no reflection at its front, absorbs 15.1. With only the radiative loss of a perfect absorber with that gap, a film's efficiency would be 17.8%. That is as uncertain as the absorption near the edge.", "The shift exceeds the gap that it corrects, so the strength of the absorption near the edge is uncertain. If p, d or f levels of Au form a band edge, spin–orbit coupling mixes them, which can brighten a weak or forbidden transition, though not one that parity forbids, and can shrink the spread between polarisations.", "Spin–orbit coupling, which is left out, narrows the least direct gap by 0.22 eV, and may move the onsets by as much. The absorption at 589 nm could then be much stronger.", "The remaining notes are on the crystal's structure and ground state.", "Another structure of this formula, one from OQMD in space group Pnma, lies 134 meV per atom below the crystal.", "In our tests on compounds of Rh, Ir, Pd, Pt or Au with oxygen or a halogen, so narrow a gap in r²SCAN was typically 45 to 65% narrower than HSE06's, which may itself be too wide."]}, "run_times": {"this_property": ["HSE06 single point with band energies (8 atoms, 5×5×5 k-mesh, bands at 3 k-points): 16 s on 16 vCPUs (AMD EPYC).", "r²SCAN single point with independent-particle optics (8 atoms, 6×6×6 k-mesh, 83 bands, k·p interpolation between the k-points): 39 s on 4 vCPUs (AMD EPYC).", "r²SCAN single point with independent-particle optics (8 atoms, 6×6×6 k-mesh, 1 k-point for the optics, 12 empty bands): 10 s on 4 vCPUs (AMD EPYC).", "Together these used 7.5 vCPU-minutes."]}}